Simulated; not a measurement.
{"formula": "SrRu2O6", "space_group": "P-31m", "property": "altermagnetism and spin splitting", "method": {"name": "r²SCAN", "program": "dft", "known_error": "Its classing of a given order agreed with a second analysis for all 137 antiferromagnets in our tests, so it is as sure as the calculated order and structure."}, "notes": ["The remaining notes are on the crystal's structure and ground state.", "r²SCAN can choose the wrong magnetic order, or give one to a crystal that really has none."], "caution": "The crystal's structure or ground state is in some doubt; see the notes after the results.", "structure": {"cell": {"a": 5.216, "c": 5.254}, "sites": [["Sr", "1a", 0, 0, 0], ["Ru", "2d", "1/3", "2/3", 0.5], ["O", "6k", 0.379, 0, 0.2998]], "relaxed_in": "r²SCAN", "starting_structure": "a calculated one from the Materials Project"}, "values": {"is_altermagnet": false, "largest_spin_moment_within_a_sphere_μB": 1.41}, "measured": ["Measured: ordered moment 1.471 μB (for Ru, 20 K, neutron powder diffraction).", "Measured: ordered moment 1.4 μB (for Ru, roughly)."], "ground_state": {"method": "r²SCAN", "program": "dft", "energy_above_hull_meV_per_atom": 0, "magnetic_order": "antiferromagnetic"}, "notes_on_the_results": {"notes": ["In the calculated order, spins are opposed in all of the Ru–Ru pairs at 3.01 Å. The real crystal's pattern can be another.", "It isn't an altermagnet, since a translation takes one spin's atoms to the other's, which makes the two spins' bands the same at every k-point. None of the orders that were searched is one.", "The remaining notes are on the crystal's structure and ground state.", "Without a U, the gap in r²SCAN of a compound with moments on an open d shell can be several times too narrow.", "The ground state leaves out spin–orbit coupling, which is strong on Ru, and can change or remove the moments, and with them the order and any gap."]}}